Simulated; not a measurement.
{"material": "Ti5CuSb3", "space_group": "P6_3/mcm (193)", "method": "Plane-wave PAW DFT in our DFT code, on a perfect, fully ordered crystal, which may really be disordered, or stable only at another pressure or temperature. The main method, r²SCAN, relaxed it at 0 K within its space group, and searched its primitive cell for a lower electronic or magnetic state. Its Fermi surface is in r²SCAN, PBEsol, LAK (the meta-GGA of Lebeda, Aschebrock and Kümmel), HSE06 and r²SCAN with spin–orbit coupling, all from that structure and any moments, with no further search. Spin–orbit coupling is left out unless it's named. The interpolated bands were cut into sheets at a row of energies, for a thermal mean at 295 K, and Chambers's formula was summed over the electrons' semiclassical orbits on them, without magnetic breakdown. Except in any section on phonons, the scattering isn't calculated. Every state is assumed to have either the same mean free path λ or the same relaxation time, whose size then cancels from the weak-field Hall coefficient. In r²SCAN, PBEsol, LAK, HSE06 and r²SCAN with spin–orbit coupling the sheets are the program's coarser ones, since the run with the usual ones failed. The Hall tensors for assumed scattering in r²SCAN, PBEsol, LAK, HSE06 and r²SCAN with spin–orbit coupling, at 295 K, and any bands' parts of them, come instead from further runs, in which our own code summed the weak-field limit of Chambers's formula over the sheets' triangles, with no orbits. Those sheets were cut at the usual accuracy, though in PBEsol, LAK, HSE06 and r²SCAN with spin–orbit coupling without the program's optional refinement.", "definitions": "The Hall tensor R is that of E = (R B) × J, and is negative for electrons. Its mean is a third of its trace. The Hall density is 1/|eR|, from that mean, and counts the carriers only for a single round pocket. ρλ is the resistivity times an equal path, and its mean is that of the mean conductivity. The Hall mobility is the size of the mean R over the mean resistivity, so in an anisotropic metal it mixes directions. It's left out where the anisotropy is extreme, or puts it above the mobility for every choice of axes. The ballistic conductance is per area of the named plane. x lies along a, y in the plane of a and b, and z at right angles to both.", "tests": "Our tests, as shares of a Hall tensor's largest component (or of 0.5e-10 m³/C, if that is more), for assumed scattering: in the main method, finer meshes and sheets moved about 4,000 metals' tensors at 0 K by a median 0.3%, about one in 100 by over 10%, and the worst by 56%. Our own sum over the triangles stands in for the orbits where the usual sheets failed, where ρλ differs over tenfold between directions, or where the tensors at 0 and 295 K lie very far apart. In PBEsol, VASP with BoltzTraP2 repeated 131 cells of up to 8 atoms within a median 2.5% for equal paths and 5% for equal times, though a tenth were over about 20% off, and the worst 73%. The finer settings moved the mean transverse magnetoresistance at 100 T nm by a median 0.3% of itself and up to 20%, where it's over 0.001%. HSE06's k-mesh is twice as coarse as the others', and neither it nor the phonons' meshes were tested.", "lab_check": "Our Hall coefficients missed their lab check, which was fixed beforehand for equal paths. In 15 nonmagnetic compounds at room temperature, two of them silicides and none an aluminide, the main method's differed from the measured ones by a median 59%, with one sign wrong, and 5 of 14 elements' signs were wrong too. For equal times the compounds' differed by 57%, with no sign wrong. With the phonons' own scattering they differed by 39%, with no sign wrong, in the 14 that gave a value. Most of the measurements are of films or were read off figures, and three doubtful ones were left out. Other studies of three of our worst misses, which we looked for only afterwards, differ from those used by up to tenfold and lie nearer to ours, so these figures may overstate our errors up to twofold.", "series": ["Crystals in P6_3/mcm with 2 Cu, 6 Sb and 4+6 X in the primitive cell: Hall coefficients"], "doubts": ["Some of these results are doubtful; see the notes after them."], "with_the_phonons'_scattering": "Its phonons weren't calculated, so its stability is unchecked too.", "Hall_coefficient_at_295_K_for_assumed_scattering_1e-10_m3_C": {"r²SCAN": {"equal_mean_free_paths": {"field along a": 5.72, "field along c": -14.2, "mean": -0.927}, "equal_relaxation_times": {"field along a": 6.33, "field along c": -16.7, "mean": -1.36}}, "PBEsol": {"equal_mean_free_paths": {"field along a": 5.26, "field along c": -18.8, "mean": -2.75}, "equal_relaxation_times": {"field along a": 5.23, "field along c": -19.4, "mean": -2.96}}, "LAK": {"equal_mean_free_paths": {"field along a": 6.08, "field along c": -13.3, "mean": -0.375}, "equal_relaxation_times": {"field along a": 6.98, "field along c": -16.9, "mean": -0.983}}, "HSE06": {"equal_mean_free_paths": {"field along a": 5.69, "field along c": -9.66, "mean": 0.572}, "equal_relaxation_times": {"field along a": 6.65, "field along c": -12.9, "mean": 0.132}}, "r²SCAN with spin–orbit coupling": {"equal_mean_free_paths": {"field along a": 5.75, "field along c": -14.5, "mean": -0.998}, "equal_relaxation_times": {"field along a": 6.36, "field along c": -16.8, "mean": -1.37}}}, "its_mean_for_equal_paths": {"sign": "The methods disagree on its sign.", "range_across_methods_1e-10_m3_C": 3.32, "as_percent_of_their_mean_size": 300.0}, "from_that_mean": {"PBEsol": {"sign": "as of electrons", "Hall_density_1e22_per_cm3": 2.27, "Hall_density_per_atom": 0.397, "Hall_mobility_for_each_nm_of_path_cm2_V_s": 1.24}}, "by_band_in_r²SCAN_for_equal_paths": {"about": "The bands near the Fermi level, upwards in energy, but for those with next to no part. Two that a screw axis sticks together on a face of the zone count as one.", "bands": [{"percent_of_the_conductivity": 0.1, "part_of_the_mean_Hall_coefficient_1e-10_m3_C": 0.08}, {"percent_of_the_conductivity": 53.1, "part_of_the_mean_Hall_coefficient_1e-10_m3_C": 8.57}, {"percent_of_the_conductivity": 46.8, "part_of_the_mean_Hall_coefficient_1e-10_m3_C": -9.58}]}, "magnetoresistance": {"about": "The rise of the resistivity in a field, in % and to no finer than 0.001, for equal paths. It depends only on the field times the path. A mean is over fields and currents along x, y and z. These values have no lab check.", "transverse_mean": {"r²SCAN": {"100 T nm": 3.1, "1000 T nm": 63.0}, "PBEsol": {"100 T nm": 2.9, "1000 T nm": 59.0}, "LAK": {"100 T nm": 3.3, "1000 T nm": 67.0}, "HSE06": {"100 T nm": 3.4, "1000 T nm": 72.0}, "r²SCAN with spin–orbit coupling": {"100 T nm": 3.5, "1000 T nm": 65.0}}, "longitudinal_mean": {"r²SCAN": {"100 T nm": 1.3, "1000 T nm": 21.0}, "PBEsol": {"100 T nm": 1.3, "1000 T nm": 22.0}, "LAK": {"100 T nm": 1.3, "1000 T nm": 20.0}, "HSE06": {"100 T nm": 1.3, "1000 T nm": 20.0}, "r²SCAN with spin–orbit coupling": {"100 T nm": 1.2, "1000 T nm": 18.0}}, "in_r²SCAN_at_100_T_nm": {"field along x": {"current along x": 1.7, "current along y": 3.3, "current along z": 3.5}, "field along y": {"current along x": 3.3, "current along y": 1.7, "current along z": 3.5}, "field along z": {"current along x": 2.6, "current along y": 2.6, "current along z": 0.56}}}, "Fermi_surface": {"r²SCAN": {"rho_lambda_1e-16_ohm_m2": {"along a": 33.4, "along c": 13.8, "mean": 22.7}, "mean_speed_1e5_m_s": 3.08, "ballistic_conductance_1e15_S_m2": {"(0001)": 0.443, "(10-10)": 0.249, "(11-20)": 0.253, "(10-11)": 0.393}}, "PBEsol": {"rho_lambda_1e-16_ohm_m2": {"along a": 35.1, "along c": 12.8, "mean": 22.2}, "mean_speed_1e5_m_s": 2.79, "ballistic_conductance_1e15_S_m2": {"(0001)": 0.471, "(10-10)": 0.244, "(11-20)": 0.247, "(10-11)": 0.411}}, "LAK": {"rho_lambda_1e-16_ohm_m2": {"along a": 32.4, "along c": 14.6, "mean": 23.0}, "mean_speed_1e5_m_s": 3.25, "ballistic_conductance_1e15_S_m2": {"(0001)": 0.427, "(10-10)": 0.255, "(11-20)": 0.259, "(10-11)": 0.382}}, "HSE06": {"rho_lambda_1e-16_ohm_m2": {"along a": 31.7, "along c": 15.5, "mean": 23.5}, "mean_speed_1e5_m_s": 3.96, "ballistic_conductance_1e15_S_m2": {"(0001)": 0.404, "(10-10)": 0.256, "(11-20)": 0.26, "(10-11)": 0.368}}, "r²SCAN with spin–orbit coupling": {"rho_lambda_1e-16_ohm_m2": {"along a": 33.4, "along c": 14.0, "mean": 22.9}, "mean_speed_1e5_m_s": 3.06, "ballistic_conductance_1e15_S_m2": {"(0001)": 0.436, "(10-10)": 0.249, "(11-20)": 0.252, "(10-11)": 0.388}}}, "at_0_K": {"Hall_coefficient_1e-10_m3_C": {"r²SCAN": {"equal_mean_free_paths": {"field along a": 4.75, "field along c": -16.2, "mean": -2.25}, "equal_relaxation_times": {"field along a": 6.42, "field along c": -18.6, "mean": -1.92}}}, "largest_change_of_a_component_with_finer_meshes_and_sheets_in_r²SCAN": {"equal_mean_free_paths": {"1e-10_m3_C": 0.074, "percent_of_the_largest_component": 0.5}, "equal_relaxation_times": {"1e-10_m3_C": 0.029, "percent_of_the_largest_component": 0.2}}}, "copper_calculated_likewise": {"Hall_coefficient_at_295_K_1e-10_m3_C": {"with_the_phonons'_scattering": {"r²SCAN": -0.399, "PBEsol": -0.389, "RPBE": -0.477}, "equal_mean_free_paths": {"r²SCAN": -0.357, "PBEsol": -0.358, "LAK": -0.35, "HSE06": -0.375}, "equal_relaxation_times": {"r²SCAN": -0.452, "PBEsol": -0.453, "LAK": -0.444, "HSE06": -0.472}}, "transverse_magnetoresistance_at_100_T_nm_percent": {"r²SCAN": 0.027, "PBEsol": 0.027, "LAK": 0.027, "HSE06": 0.028}}, "structure_in_r²SCAN": {"conventional_cell": {"lengths_A": [8.1463, 8.1463, 5.4777], "angles_deg": [90.0, 90.0, 120.0]}, "primitive_vectors_A": [[8.1463, 0.0, 0.0], [-4.0732, 7.0549, 0.0], [0.0, 0.0, 5.4777]], "fractional_sites": [["Ti", 0.3333, 0.6667, 0.0], ["Ti", 0.6667, 0.3333, 0.5], ["Ti", 0.6667, 0.3333, 0.0], ["Ti", 0.3333, 0.6667, 0.5], ["Ti", 0.2669, 0.0, 0.25], ["Ti", 0.0, 0.2669, 0.25], ["Ti", 0.7331, 0.7331, 0.25], ["Ti", 0.7331, 0.0, 0.75], ["Ti", 0.0, 0.7331, 0.75], ["Ti", 0.2669, 0.2669, 0.75], ["Cu", 0.0, 0.0, 0.0], ["Cu", 0.0, 0.0, 0.5], ["Sb", 0.6169, 0.0, 0.25], ["Sb", 0.0, 0.6169, 0.25], ["Sb", 0.3831, 0.3831, 0.25], ["Sb", 0.3831, 0.0, 0.75], ["Sb", 0.0, 0.3831, 0.75], ["Sb", 0.6169, 0.6169, 0.75]]}, "notes_on_the_results": {"doubts": ["In HSE06 the program warned of a possible lower state, with a gap or unpaired spins, though true metals can get that warning too. None was searched for.", "In r²SCAN its bands' parts of the mean Hall coefficient for equal paths nearly cancel, so unequal scattering could change even its sign.", "In r²SCAN its ρλ differs 2.4-fold between directions, so a polycrystal's Hall coefficient can lie far from this mean."]}, "run_times": ["r²SCAN relaxation of the crystal, with a search for lower electronic states, in our DFT code (18 atoms): 209 s on 32 vCPUs (Intel Xeon).", "r²SCAN Fermi sheets at 295 K, with their orbits in a magnetic field, in our DFT code, in which at least one calculation stopped for want of memory: 312 s on 16 vCPUs (Intel Xeon).", "r²SCAN Fermi sheets at 295 K, with their orbits in a magnetic field, in our DFT code (18 atoms): 111 s on 16 vCPUs (Intel Xeon).", "r²SCAN Fermi sheets at 0 K, with their orbits in a magnetic field, in our DFT code, 2 runs (18 atoms): 45 to 56 s each on 16 vCPUs (AMD EPYC, Intel Xeon).", "PBEsol Fermi sheets at 295 K, with their orbits in a magnetic field, in our DFT code, in which at least one calculation stopped for want of memory: 163 s on 16 vCPUs (Intel Xeon).", "PBEsol Fermi sheets at 295 K, with their orbits in a magnetic field, in our DFT code (18 atoms): 82 s on 16 vCPUs (Intel Xeon).", "LAK Fermi sheets at 295 K, with their orbits in a magnetic field, in our DFT code, in which at least one calculation stopped for want of memory: 256 s on 16 vCPUs (Intel Xeon).", "LAK Fermi sheets at 295 K, with their orbits in a magnetic field, in our DFT code (18 atoms): 78 s on 16 vCPUs (Intel Xeon).", "HSE06 Fermi sheets at 295 K, with their orbits in a magnetic field, in our DFT code, in which at least one calculation stopped for want of memory: 263 s on 16 vCPUs (Intel Xeon).", "HSE06 Fermi sheets at 295 K, with their orbits in a magnetic field, in our DFT code (18 atoms): 153 s on 16 vCPUs (Intel Xeon).", "r²SCAN with spin–orbit coupling Fermi sheets at 295 K, with their orbits in a magnetic field, in our DFT code, in which at least one calculation stopped for want of memory: 297 s on 16 vCPUs (AMD EPYC).", "r²SCAN with spin–orbit coupling Fermi sheets at 295 K, with their orbits in a magnetic field, in our DFT code (18 atoms): 128 s on 16 vCPUs (AMD EPYC).", "r²SCAN Fermi sheets at 295 K, for the sum over their triangles, in our DFT code (18 atoms): 573 s on 16 vCPUs (Intel Xeon).", "PBEsol Fermi sheets at 295 K, for the sum over their triangles, in our DFT code (18 atoms): 88 s on 16 vCPUs (AMD EPYC).", "LAK Fermi sheets at 295 K, for the sum over their triangles, in our DFT code (18 atoms): 52 s on 16 vCPUs (AMD EPYC).", "HSE06 Fermi sheets at 295 K, for the sum over their triangles, in our DFT code (18 atoms): 117 s on 16 vCPUs (AMD EPYC).", "r²SCAN with spin–orbit coupling Fermi sheets at 295 K, for the sum over their triangles, in our DFT code, in which at least one calculation stopped for want of memory: 276 s on 16 vCPUs (Intel Xeon).", "r²SCAN with spin–orbit coupling Fermi sheets at 295 K, for the sum over their triangles, in our DFT code (18 atoms): 273 s on 32 vCPUs (Intel Xeon)."]}